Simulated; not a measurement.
{"step": "SiF3CH3* → SiF2CH3* + F*", "face": "NbSi₂(10-12)", "about": "Part of a network of reactions for the thermal atomic layer deposition of NbSi2 on itself. The slab was cut from the crystal at rev-vdW-DF2's lattice (a = 4.810, c = 6.607 Å), and is 7.6 Å thick, with its lowest 52% of atoms held and Si outermost. In rev-vdW-DF2 it had the lowest surface energy, by only 1 to 3%, of 24 endings of 6 low-index faces that aren't polar, each in its smallest cell, at chemical potentials midway between those of the film's equilibria with its two neighbouring solids. In rev-vdW-DF2's tests of this slab with Cl, CO and an adatom, a finer k-mesh than the energies' moved an energy of adsorption by up to 0.006 eV (0.5%), a wider cell (where the site was the same) by 0.01 eV (1.0%), and more held layers by 0.03 eV (2.5%), where the percentages are of those energies' mean size.", "method": "Plane-wave PAW DFT in our DFT code. rev-vdW-DF2 made the structures and vibrations, from starts that learned potentials proposed, and r²SCAN+rVV10, optB88-vdW and RPBE are single points on those structures. optB88-vdW is close kin to rev-vdW-DF2, so their agreement shows little, and RPBE has no dispersion, so it binds large fragments too weakly. A star marks what is adsorbed. Each fragment is alone in its cell on a clean face, where a film that grows is crowded and rough. Energies are electronic, with no zero-point energy unless they say so. The slab is Nb27Si60, with its lowest 45 atoms held, in a cell of 1.53 nm² by 25 Å, with a dipole correction. Its k-mesh is 2×2 shifted for structures and 3×3 shifted for energies, which are extrapolated from a Gaussian smearing of 0.2 eV. Each energy had a search for lower electronic states. rev-vdW-DF2's also tested for a magnet, and the other methods have spin only where it found one. Wavenumbers are with the slab held still, so by the reduced mass the stretch of a bond to one of its atoms is too low, by up to about half where that atom is much the lighter. Reactants and products are each at their lowest found, and apart, from runs that aren't among those timed here. For a metal complex that any cycle doses, a whole silane, H2, O2, O3 and N2O, that is only among the forms in which it lands from the gas. Free molecules and solids were relaxed in rev-vdW-DF2 too, in cells and meshes of their own, and each method has one cutoff for them and the slab. Atoms count as bonded within 1.22 times the sum of their covalent radii plus 0.1 Å, and hollows of different stacking aren't told apart.", "search": "The learned potential PET-MAD began 18 scans and 40 guesses with the bonds half made, and refined the lowest, which it also tried at 24 other places. Another learned potential climbed from 32 copies of the lowest tops. DFT tried 4 of the lowest paths, and a lower one may exist. Moves between sites and conformers are taken to be faster than the step. One calculator jumped between all these structures, which is the likely cause of any warning on its trajectory's energy.", "known_errors": ["Against 15 barriers of small molecules on Ru, Rh, Ir and NiAl, derived from measurements (three are those of functionals that match molecular beams, one of them RPBE), the mean absolute error was 0.41 eV (46% of the mean size) in rev-vdW-DF2, 0.50 (55%) in r²SCAN+rVV10, 0.35 (39%) in optB88-vdW and 0.16 (18%) in RPBE. On average rev-vdW-DF2 put the 7 from the gas 0.56 eV (77%) too low, the 5 splittings on the surface 0.29 eV (31%) too low and the 3 recombinations 0.28 eV (22%) too high. In rev-vdW-DF2, 29 differences between them of over 0.2 eV (0.87 on average) were 58% off, and 86% had the right sign. So rev-vdW-DF2 missed our pass mark (0.2 eV and 25%, with differences under 50% off and 85% right in sign). RPBE met it. Trends between faces are barely tested. No measured case had a halogen, a precursor or a large ligand, or was on Mo or a silicide.", "A random 162 steps were searched again on PET-MAD alone, about three times as hard and from another seed. In rev-vdW-DF2 its top was over 0.1 eV lower (about 14% of a typical barrier) in 24, and that much higher in 11. Only 10 of the lower ones were converged saddles that lead to the products, and those were at most 0.5 eV lower.", "As a test of the program alone, VASP made r²SCAN+rVV10 single points on the same structures for 1099 steps of smaller fragments without spin. Its barriers differed from our DFT code's by a mean 0.004 eV (0.6% of their mean size), and by at most 0.03."], "outcome": "The top is a saddle that was converged on DFT's forces, with a negative curvature along its mode. DFT relaxations from its two sides gave the structures before and after it. Those could stop at 0.05 eV/Å, so either may be a shelf and no true minimum.", "top_above_the_reactants_eV": {"rev-vdW-DF2": 0.83, "r²SCAN+rVV10": 0.84, "optB88-vdW": 0.85, "RPBE": 1.09, "range": "0.26 eV, 29% of their mean size (0.02 eV without RPBE)"}, "top_above_the_free_molecule_eV": {"rev-vdW-DF2": 0.52, "r²SCAN+rVV10": 0.52, "optB88-vdW": 0.45, "RPBE": 1.18, "range": "0.73 eV, 109% of their mean size (0.07 eV without RPBE)", "signs": "agree"}, "reaction_energy_eV": {"rev-vdW-DF2": -0.05, "r²SCAN+rVV10": -0.14, "optB88-vdW": -0.03, "RPBE": 0.27, "range": "0.41 eV, 335% of their mean size (0.11 eV without RPBE)", "signs": "differ, but only by RPBE's"}, "rates": {"about": "By transition-state theory, at kT/h over the highest in free energy of the top and the two sides, with no tunnelling, diffusion or count of equivalent paths. Where two fragments meet, a constant is per site, and is to be multiplied by both coverages. The adsorbate's atoms vibrate harmonically on a rigid slab, with imaginary modes and those under 50 cm⁻¹ raised to that, which understates the entropy of what is loosely bound.", "°C": [200, 300, 400], "forward": {"rev-vdW-DF2_zero_point_change_to_the_top_eV": -0.03, "rev-vdW-DF2_prefactor_over_the_top_at_300_°C_per_s": "4.7e+11", "log10_rate_constant_per_s": {"rev-vdW-DF2": [3.2, 4.7, 5.7], "r²SCAN+rVV10": [3.0, 4.5, 5.6], "optB88-vdW": [3.0, 4.5, 5.6], "RPBE": [0.4, 2.4, 3.8], "range": [2.8, 2.3, 1.9], "range_without_RPBE": [0.2, 0.2, 0.1]}}, "backward": {"rev-vdW-DF2_zero_point_change_to_the_top_eV": 0.0, "rev-vdW-DF2_prefactor_over_the_top_at_300_°C_per_s": "3.3e+12", "log10_rate_constant_per_s": {"rev-vdW-DF2": [3.1, 4.8, 5.9], "r²SCAN+rVV10": [2.0, 3.8, 5.1], "optB88-vdW": [3.2, 4.8, 6.0], "RPBE": [3.8, 5.3, 6.4], "range": [1.8, 1.5, 1.3], "range_without_RPBE": [1.2, 1.0, 0.9]}}, "from_the_gas": {"about": "Of an ideal gas that is trapped at every collision, and then either leaves or takes this step, on 15 sites a nm².", "collisions_per_site_and_s_at_10_Pa": [8100.0, 7300.0, 6800.0], "log10_chance_per_collision": {"rev-vdW-DF2": [-9.5, -8.4, -7.5], "r²SCAN+rVV10": [-9.4, -8.3, -7.5], "optB88-vdW": [-8.7, -7.7, -7.0], "RPBE": [-16.4, -14.1, -12.4], "range": [7.7, 6.4, 5.4], "range_without_RPBE": [0.8, 0.7, 0.5]}}}, "in_rev-vdW-DF2": {"apart": {"SiF3CH3*": "no bond to the slab", "SiF2CH3*": "Si to 1 Si", "F*": "F to 1 Nb and 1 Si"}, "along_the_path": {"before": {"eV_against_the_top_on_the_structures_mesh": -0.77, "parting_Si5–F8_Å": 1.6, "bonded": "no bond to the slab"}, "top": {"eV_against_the_top_on_the_structures_mesh": 0.0, "parting_Si5–F8_Å": 1.77, "bonded": "Si to 1 Si; F to 1 Nb"}, "after": {"eV_against_the_top_on_the_structures_mesh": -0.31, "parting_Si5–F8_Å": 2.82, "bonded": "Si to 1 Si; F to 1 Nb"}}, "at_the_top": {"bonds_to_the_slab_Å": {"Si5–Si(s)": [2.61], "F8–Nb(s)": [2.28]}, "own_bonds_Å": {"C1–H2": 1.1, "C1–H3": 1.1, "C1–H4": 1.1, "C1–Si5": 1.85, "Si5–F6": 1.61, "Si5–F7": 1.65, "Si5–F8": 1.77}, "bader_charge_e": -0.33, "bader_charges_e": {"C1": -0.72, "H2": 0.02, "H3": 0.03, "H4": 0.04, "Si5": 2.87, "F6": -0.84, "F7": -0.86, "F8": -0.87}, "work_function_eV": {"clean": 4.98, "with_it": 5.28}, "d_band_centre_of_the_bonded_atoms_when_clean_eV": 0.64, "largest_move_of_a_slab_atom_Å": 0.16, "wavenumbers_cm-1": "78i 27 49 65 75 107 121 194 250 298 335 399 462 675 730 768 810 848 1243 1396 1405 2945 3020 3039", "structure_Å": "C1 0.00 0.00 3.14; H2 0.86 -0.13 2.47; H3 -0.15 1.08 3.30; H4 0.24 -0.49 4.10; Si5 -1.52 -0.78 2.43; F6 -2.78 -0.74 3.44; F7 -1.28 -2.41 2.57; F8 -2.21 0.62 1.58; Si(s) -1.04 -1.54 -0.02; Nb(s) -2.63 0.49 -0.65"}}, "notes": ["SiF3CH3* is taken as it lands from the gas, with no full bond from its Si to the slab. A form with one may be much lower, and may be the one in which it lands on another face."], "run_times": ["a search for a fragment's poses with the learned potential PET-MAD (95 atoms): 717 s on 16 vCPUs (AMD EPYC).", "a search for a step's saddles with the learned potential PET-MAD (95 atoms): 1,704 s on 16 vCPUs (Intel Xeon).", "rev-vdW-DF2 search for a saddle and its ends in our DFT code, with the learned potential PET-MAD choosing the steps, 2 runs (95 atoms): 460 to 845 s each on 16 vCPUs (AMD EPYC).", "rev-vdW-DF2 relaxation of a slab in our DFT code (87 atoms): 33 s on 16 vCPUs (AMD EPYC).", "rev-vdW-DF2 single point on a slab in our DFT code, with a search for lower electronic states, 3 runs (87 to 95 atoms): 16 to 807 s each on 16 vCPUs (AMD EPYC, Intel Xeon).", "r²SCAN+rVV10 single point on a slab in our DFT code, with a search for lower electronic states, 2 runs (87 to 95 atoms): 89 to 154 s each on 16 vCPUs (AMD EPYC).", "optB88-vdW single point on a slab in our DFT code, with a search for lower electronic states, 2 runs (87 to 95 atoms): 48 to 55 s each on 16 vCPUs (AMD EPYC).", "RPBE single point on a slab in our DFT code, with a search for lower electronic states, 2 runs (87 to 95 atoms): 24 to 43 s each on 16 vCPUs (AMD EPYC).", "searches for saddles and their ends with a learned potential, and not DFT (95 atoms): 10 s on one shared H100.", "rev-vdW-DF2 force constants of an adsorbate by finite differences in our DFT code, 2 runs (95 atoms): 408 to 778 s each on 16 vCPUs (AMD EPYC, Intel Xeon)."]}